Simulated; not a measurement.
{"formula": "Ti3Zn2Ga", "space_group": "Cmmm", "property": "magnetic moments under pressure", "method": {"name": "r²SCAN, from cells of slightly less and more volume with the shape and atoms relaxed, at 0 K", "program": "dft", "known_error": "In our tests of r²SCAN on three strongly magnetic metals, the net moment's fall with pressure was within 12% of the measured one in two of them, but three times too small in YFe₂, and in 29 crystals whose d ln m/d ln V was 1 or more, another meta-GGA found no magnetic order in half, and typically differed by a factor of two in the rest."}, "notes": ["The remaining notes are on the crystal's structure and ground state.", "r²SCAN can give a metal moments that are too large, or that the real one lacks, and can choose the wrong order."], "structure": {"cell": {"a": 3.981, "b": 11.938, "c": 3.905}, "sites": [["Ti", "2a", 0, 0, 0], ["Ti", "4i", 0, 0.3331, 0], ["Zn", "4j", 0, 0.1682, 0.5], ["Ga", "2c", 0.5, 0, 0.5]], "relaxed_in": "r²SCAN", "starting_structure": "a calculated one from the Alexandria database"}, "values": {"log_moment_slope_with_log_volume": 0.8, "hydrostatic_bulk_modulus_GPa": 118}, "ground_state": {"method": "r²SCAN", "program": "dft", "energy_above_hull_meV_per_atom": 12, "magnetic_order": "antiferromagnetic"}, "notes_on_the_results": {"notes": ["With 2% less and more volume (steps of 0.02 in ln V), and the shape and atoms relaxed, in the same magnetic order, the pressure changes by +2.45 and −2.25 GPa, which is a bulk modulus of 118 GPa. Each 1% of volume changes a by 0.34%, b by 0.34% and c by 0.33%.", "The integral of the spin density's size, which is 0.52 μB per atom, changes by −1.59% when squeezed and by +1.61% when stretched, so d ln m/d ln V is 0.80."]}, "run_times": {"this_property": ["r²SCAN relaxation in a fixed cell, 8 runs (12 atoms, 540 k-points, spin-polarised): from 19 s (1 step) to 31 s (3 steps) on 16 vCPUs (AMD EPYC), summing to 3.5 min."]}}